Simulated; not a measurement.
{"formula": "Ga27As26N", "space_group": "P1", "property": "surface energy and band edges", "of": {"face": "(0 1 2)", "terminations": ["GaAs, with Ga at 0.25 Å, As at 0.34 Å and GaAs at 0.53 Å beneath it as cut", "As, with Ga2As at 0.32 Å beneath it as cut"]}, "method": {"name": "r²SCAN on a slab", "program": "dft"}, "notes": ["The cut parts a slightly buckled plane of atoms, and a face that ends in the whole plane can have very different values.", "The cut breaks 11.1 Ga–As (2.43 to 2.53 Å) bonds per nm², for the two new faces together.", "The slab's two sides differ, so its energy and stress are their means, and any pair of numbers is in the order of the terminations.", "The slab is bare and stoichiometric. A learned potential (PET-OMat) chose its cut."], "caution": "Some of these results are doubtful; see the notes after them.", "structure": {"cell": {"a": 6.882, "b": 13.181, "c": 14.335, "alpha": 67.9, "beta": 85.42, "gamma": 85.01}, "sites": [["Ga", "1a", 0, 0, 0], ["Ga", "1a", 0.0177, 0.1609, 0.4059], ["Ga", "1a", 0.0405, 0.0774, 0.6989], ["Ga", "1a", 0.1148, 0.2237, 0.1156], ["Ga", "1a", 0.1475, 0.2975, 0.8168], ["Ga", "1a", 0.1812, 0.3713, 0.5194], ["Ga", "1a", 0.2198, 0.4449, 0.2231], ["Ga", "1a", 0.2599, 0.5225, 0.9256], ["Ga", "1a", 0.2938, 0.5942, 0.6295], ["Ga", "1a", 0.3386, 0.6636, 0.334], ["Ga", "1a", 0.3704, 0.7435, 0.0373], ["Ga", "1a", 0.4067, 0.8224, 0.7366], ["Ga", "1a", 0.4372, 0.8952, 0.4421], ["Ga", "1a", 0.482, 0.9686, 0.1477], ["Ga", "1a", 0.5194, 0.041, 0.8449], ["Ga", "1a", 0.573, 0.1292, 0.5289], ["Ga", "1a", 0.605, 0.1901, 0.2831], ["Ga", "1a", 0.6293, 0.2587, 0.9705], ["Ga", "1a", 0.6667, 0.3339, 0.6692], ["Ga", "1a", 0.7044, 0.3786, 0.3759], ["Ga", "1a", 0.7416, 0.4822, 0.0754], ["Ga", "1a", 0.7755, 0.5571, 0.7779], ["Ga", "1a", 0.8087, 0.6281, 0.4793], ["Ga", "1a", 0.8485, 0.6998, 0.1887], ["Ga", "1a", 0.8888, 0.7797, 0.8882], ["Ga", "1a", 0.9213, 0.8525, 0.5898], ["Ga", "1a", 0.9612, 0.9253, 0.2972], ["As", "1a", 0.0252, 0.804, 0.0298], ["As", "1a", 0.0615, 0.8817, 0.7291], ["As", "1a", 0.0897, 0.9627, 0.4333], ["As", "1a", 0.1371, 0.0294, 0.1391], ["As", "1a", 0.1745, 0.1032, 0.8408], ["As", "1a", 0.2103, 0.1797, 0.5378], ["As", "1a", 0.2466, 0.2488, 0.259], ["As", "1a", 0.2868, 0.3262, 0.9562], ["As", "1a", 0.3226, 0.3991, 0.6586], ["As", "1a", 0.368, 0.4664, 0.363], ["As", "1a", 0.3983, 0.5482, 0.066], ["As", "1a", 0.4342, 0.6257, 0.7666], ["As", "1a", 0.4671, 0.6983, 0.4716], ["As", "1a", 0.5096, 0.7718, 0.1768], ["As", "1a", 0.5456, 0.8452, 0.8783], ["As", "1a", 0.5833, 0.927, 0.577], ["As", "1a", 0.6216, 0.9983, 0.2883], ["As", "1a", 0.6572, 0.0671, 0.9875], ["As", "1a", 0.6947, 0.1435, 0.6832], ["As", "1a", 0.7669, 0.2855, 0.1136], ["As", "1a", 0.8032, 0.3612, 0.8104], ["As", "1a", 0.836, 0.4308, 0.5079], ["As", "1a", 0.8742, 0.5021, 0.2193], ["As", "1a", 0.9155, 0.5848, 0.917], ["As", "1a", 0.9494, 0.6567, 0.6188], ["As", "1a", 0.9932, 0.7295, 0.3248], ["N", "1a", 0.7264, 0.2146, 0.3984]], "relaxed_in": "r²SCAN", "starting_structure": "a calculated one from the Open Quantum Materials Database", "slab": {"atoms": 162, "thickness_A": 21.1, "surface_cell": {"a": 6.88, "b": 24.82, "gamma": 87.3}}}, "values": {"mean_surface_energy_J_per_m2": null, "ionisation_energy_eV": null, "electron_affinity_eV": null}, "ground_state": {"method": "r²SCAN", "program": "dft", "energy_above_hull_meV_per_atom": 28, "magnetic_order": "none"}, "notes_on_the_results": {"notes": ["As cut, the slab has an electric field inside, from a polar cut or from charge that passes between its sides, and it wasn't relaxed. Another termination of this face needn't have one. Such a field tilts a slab's levels, and makes its energy depend on its thickness. So its figures are unreliable, and none is given as a value.", "The remaining notes are on the crystal's structure and ground state.", "At its size, the gap in r²SCAN is typically 20 to 40% too narrow, by our tests, and can be under half the real one."], "on_the_method": {"known_error": "None applies, since it gives no value."}}, "run_times": {"this_property": ["The learned potential PET-OMat, first guess at the structure, which DFT may not use (54 atoms): 14 s on 4 vCPUs (AMD EPYC).", "The learned potential PET-OMat, screening and relaxations of candidate slabs, 5 runs (at most 128 atoms): from 1.7 min (1 face) to 13 min (12 faces) on 16 vCPUs, summing to 24 min.", "r²SCAN single point, 26 runs: from 44 s (54 atoms, 30 k-points) to 9.1 min (162 atoms, 20 k-points, cell with vacuum) on 16 vCPUs, summing to 1.7 h.", "r²SCAN single point, 2 runs (54 atoms, 36 k-points): 8.3 to 8.8 min each on 4 vCPUs (Intel Xeon).", "r²SCAN single point, 5 runs: from 5.7 min (216 atoms, 9 k-points, cell with vacuum) to 20 min (216 atoms, 20 k-points, cell with vacuum) on 32 vCPUs, summing to 68 min.", "r²SCAN relaxation in a fixed cell (108 atoms, 4 k-points, cell with vacuum, 4 steps): 7 s on one H100 GPU.", "r²SCAN relaxation in a fixed cell, 3 runs (4 k-points, cell with vacuum, 5 steps): from 1.7 min (108 atoms) to 2.9 min (162 atoms) on 16 vCPUs (AMD EPYC), summing to 7.1 min.", "r²SCAN single point with band energies, 4 runs: from 20 s (54 atoms, 12 k-points, bands at 1 k-point) to 8.4 min (162 atoms, 6 k-points, bands at 14 k-points, cell with vacuum) on 16 vCPUs (AMD EPYC), summing to 18 min.", "HSE06 single point (54 atoms, 4 k-points): 1.7 min on 32 vCPUs (AMD EPYC).", "Together these used 78 vCPU-hours and 7 s of an H100.", "These runs were for 10 cuts of its faces together."]}}